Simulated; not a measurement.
{"material": "amorphous SiO₂/largely crystalline HfO₂ with an oxide layer of 75% Ta and 25% Mg", "family": "dipole layers between amorphous silica and largely crystalline hafnia", "design": {"dopant": "Mg", "codopant": "Ta", "share": 75}, "added_cations_1e14_per_cm2": {"Mg": 1.81, "Ta": 5.44}, "method": "Learned potentials made this structure. NEP89 quenched the two films, and PET-MAD relaxed them, and then, with every mass set to 25 u, melted the middle of the stack at 5000 K, held it at 3200 K for 4.5 ps, cooled it to 1400 K in 9 ps and then to 100 K, and relaxed it. r²SCAN at 500 eV (PAW, Γ point, dipole correction) then relaxed it for up to 12 steps, towards 0.12 eV/Å. Atoms tagged 0 stayed where the potentials put them, and those tagged 2 moved as one body. The undoped stacks' and crystalline oxides' values were calculated beforehand in the DFT code, with the same PAW files. A threshold shift is the vacuum step of a blank, which is the same stack with a layer of HfO₂, less this stack's.", "check_against_measurements": "This method missed its check: for six elements, differences between mean shifts were 0.32 V off, where 0.25 was allowed and predicting no change gives 0.44. That supports a large change's direction, and not its size. The other quantities are unchecked.", "limits": "There is no silicon channel, gate metal or fixed charge, and the layer was put at the interface by hand. The potentials have no explicit long-range electrostatics. PET-MAD's energies favour large dipoles more than r²SCAN's do, so it probably exaggerates differences between layers. The slab's free faces can set its gap. The melt's height is fixed by an assumed volume for each oxide, which the added thickness mostly repeats.", "note": "This is one small glass. Its step scatters from glass to glass by 0.6 to 1.2 V, depending on the layer, so only the mean of many is a prediction. A state's shares are as the DFT code divides it among the atoms, and another division would give other shares.", "zero_of_the_shifts": "The blank only adds HfO₂ to HfO₂, which should shift nothing, yet its vacuum step lies 0.26 ± 0.05 V from that of the stack with no layer, for an unknown cause. So the zero of these shifts is unsure by about that much, and those from the blank were mostly more negative than the measured ones. This layer's mean shift is negative from the blank and positive from the stack with no layer, so the calculation doesn't show which way it moves a threshold.", "threshold_shift_of_all_cells_V": {"mean": -0.148, "standard_error": 0.067, "cells": 127, "mean_from_the_stack_with_no_layer": 0.116}, "r2SCAN": {"vacuum_step_hafnia_less_silica_eV": -0.575, "slab_gap_eV": 3.75, "highest_filled_state_shares": {"O": 0.95, "Si": 0.0, "Hf": 0.05, "Mg": 0.0, "Ta": 0.0}, "lowest_empty_state_shares": {"O": 0.37, "Si": 0.02, "Hf": 0.03, "Mg": 0.01, "Ta": 0.58}, "threshold_shift_V": -0.432, "largest_force_left_eV_per_angstrom": 0.116, "dopants": {"Mg": {"effective_coordination_number": 4.21, "oxygen_bond_angstrom": 2.009, "share_of_its_oxygens_on_Si": 0.22, "share_of_its_oxygens_on_Hf": 0.67}, "Ta": {"effective_coordination_number": 4.74, "oxygen_bond_angstrom": 1.924, "share_of_its_oxygens_on_Si": 0.27, "share_of_its_oxygens_on_Hf": 0.62}}, "Si_O_Si_bridges": 44, "oxygens_on_one_Si": 8, "O_O_bonds": 0}, "structure_from_the_learned_potentials": {"cell_angstrom": [10.5, 10.5, 29.0], "elements": "O Si O Si O O O O O O Si O Si O O O O Si O Si O O O Si O O Si O O O O Si Si Si O O Si O Si O O O O O O O Si Si Si O Si O Si Si O Si O O O O Si O Si Si O O O O O O Si O O Hf O O Hf Hf Hf Hf O Hf O O Hf O Hf Hf Hf Hf O Hf O O O Hf O O Hf Hf O O O O O O O O O O O Hf Hf O O O O O Hf O Hf Hf O Hf Hf O O O Hf O O O O O O O Hf O O O O O O O O Mg O Ta Ta O O O O O O Mg Ta O Ta O O O Ta O O Ta O O O", "tags": "0111001110100100101001000110011000001110001100011101000001111011111110112112122221121222211112211221122221221212112122212112111222211211111212111111111111111111111111111", "positions_angstrom": [[3.092, 1.121, 7.41], [10.467, 8.877, 11.17], [5.44, 5.822, 9.31], [6.005, 8.635, 10.777], [2.183, 6.984, 5.618], [3.866, 6.94, 7.659], [2.489, 3.619, 11.383], [10.216, 7.75, 10.057], [2.992, 0.867, 11.321], [9.058, 6.115, 8.328], [2.898, 9.847, 10.639], [5.565, 9.463, 7.251], [1.804, 0.98, 8.375], [0.526, 5.339, 10.195], [3.583, 2.873, 5.596], [0.832, 9.074, 6.257], [1.613, 2.155, 9.463], [8.568, 6.41, 6.817], [2.229, 10.114, 9.177], [7.041, 9.083, 7.813], [3.903, 4.361, 7.893], [0.279, 1.681, 16.71], [1.005, 6.893, 7.93], [4.42, 4.039, 6.378], [9.868, 6.897, 5.928], [7.15, 4.238, 10.238], [8.002, 0.329, 11.056], [9.535, 0.22, 5.249], [8.294, 2.97, 7.878], [1.79, 8.278, 14.591], [4.366, 9.07, 10.654], [8.001, 0.454, 5.782], [0.483, 0.132, 5.984], [3.167, 1.306, 5.805], [6.786, 10.088, 5.044], [8.024, 4.979, 6.195], [6.11, 5.481, 10.728], [9.286, 3.61, 12.968], [8.655, 3.493, 14.46], [7.524, 7.674, 7.059], [7.779, 2.079, 5.603], [0.487, 0.898, 7.43], [6.826, 8.835, 9.369], [4.067, 5.537, 14.478], [7.997, 10.326, 7.311], [5.934, 3.531, 6.585], [3.774, 6.914, 6.015], [7.995, 2.957, 9.542], [1.935, 5.201, 10.999], [1.613, 9.096, 11.368], [7.532, 3.424, 6.527], [7.279, 4.393, 14.484], [3.947, 5.738, 8.766], [5.308, 9.598, 5.654], [4.627, 8.132, 5.303], [0.841, 7.464, 6.406], [4.285, 0.281, 5.237], [7.452, 1.412, 9.914], [9.429, 10.054, 10.687], [0.123, 0.108, 14.36], [1.932, 2.073, 11.046], [4.343, 5.45, 5.551], [10.453, 6.48, 9.114], [9.59, 2.458, 11.892], [9.401, 2.993, 10.368], [5.096, 4.916, 11.861], [2.3, 5.755, 12.48], [2.936, 5.898, 9.967], [0.625, 1.922, 11.964], [1.712, 0.873, 5.172], [6.938, 5.629, 15.476], [8.516, 1.297, 12.253], [3.739, 3.171, 21.95], [2.61, 6.843, 19.474], [8.041, 4.79, 20.185], [8.939, 8.418, 23.904], [2.517, 9.32, 16.247], [10.236, 3.166, 23.532], [2.325, 8.419, 22.431], [4.988, 3.167, 23.534], [6.46, 10.167, 22.142], [1.39, 1.574, 18.341], [5.405, 3.719, 19.252], [8.988, 6.666, 21.946], [3.772, 10.065, 19.791], [8.939, 1.42, 23.904], [10.236, 6.666, 23.532], [10.237, 10.166, 23.533], [7.573, 1.417, 22.428], [5.792, 8.897, 14.918], [2.255, 8.705, 20.296], [9.004, 2.918, 19.815], [7.912, 1.28, 20.216], [8.988, 10.166, 21.947], [3.69, 8.42, 23.907], [3.539, 4.464, 16.435], [4.9, 2.844, 16.229], [3.69, 4.923, 23.908], [2.324, 4.92, 22.432], [8.832, 6.774, 19.765], [9.925, 5.536, 18.328], [0.88, 4.917, 23.954], [3.69, 1.42, 23.907], [8.94, 4.918, 23.905], [1.211, 6.669, 22.143], [8.178, 3.168, 18.046], [8.99, 3.167, 21.946], [6.133, 8.416, 23.952], [2.81, 3.097, 17.918], [6.461, 3.166, 22.143], [4.669, 8.464, 13.473], [4.987, 10.166, 23.533], [6.884, 4.562, 18.295], [9.805, 4.089, 15.407], [6.132, 1.416, 23.955], [0.304, 7.352, 19.827], [1.211, 3.167, 22.145], [1.211, 10.169, 22.144], [7.574, 4.917, 22.429], [0.25, 0.062, 19.23], [2.323, 1.418, 22.433], [5.318, 7.321, 17.778], [8.638, 9.348, 15.197], [7.573, 8.417, 22.429], [7.482, 10.09, 19.087], [2.483, 4.96, 20.293], [7.76, 8.471, 20.32], [3.739, 10.168, 21.949], [4.987, 6.666, 23.532], [6.46, 6.666, 22.142], [3.74, 6.67, 21.948], [3.752, 5.834, 18.037], [1.905, 7.788, 17.77], [0.882, 8.417, 23.956], [2.704, 10.372, 18.049], [2.844, 1.469, 20.155], [3.591, 3.379, 19.782], [4.259, 8.264, 16.168], [5.691, 5.352, 16.557], [0.882, 1.416, 23.956], [10.012, 7.122, 15.593], [6.132, 4.916, 23.954], [0.386, 2.802, 19.466], [5.587, 0.005, 19.239], [6.839, 9.803, 11.61], [3.203, 7.242, 13.646], [0.426, 9.491, 16.626], [9.401, 0.67, 15.934], [0.444, 8.843, 18.595], [8.108, 5.704, 16.601], [4.824, 2.629, 13.188], [6.594, 8.736, 17.16], [6.872, 7.118, 14.885], [4.356, 8.042, 19.311], [9.134, 8.318, 18.234], [8.266, 7.879, 16.495], [3.768, 4.238, 13.163], [10.034, 8.342, 12.651], [4.475, 1.701, 14.859], [6.388, 7.082, 11.225], [1.654, 5.206, 16.356], [8.418, 1.982, 14.977], [10.408, 8.778, 14.457], [3.109, 0.478, 15.319], [6.887, 6.524, 18.775], [10.328, 5.496, 16.527], [8.388, 0.367, 17.459], [2.916, 3.299, 14.624], [5.821, 0.407, 14.84]]}, "structure_after_r2SCAN": {"cell_angstrom": [10.5, 10.5, 29.0], "elements": "O Si O Si O O O O O O Si O Si O O O O Si O Si O O O Si O O Si O O O O Si Si Si O O Si O Si O O O O O O O Si Si Si O Si O Si Si O Si O O O O Si O Si Si O O O O O O Si O O Hf O O Hf Hf Hf Hf O Hf O O Hf O Hf Hf Hf Hf O Hf O O O Hf O O Hf Hf O O O O O O O O O O O Hf Hf O O O O O Hf O Hf Hf O Hf Hf O O O Hf O O O O O O O Hf O O O O O O O O Mg O Ta Ta O O O O O O Mg Ta O Ta O O O Ta O O Ta O O O", "tags": "0111001110100100101001000110011000001110001100011101000001111011111110112112122221121222211112211221122221221212112122212112111222211211111212111111111111111111111111111", "positions_angstrom": [[3.092, 1.121, 7.41], [10.495, 8.966, 11.108], [5.448, 5.836, 9.283], [6.032, 8.691, 10.814], [2.183, 6.984, 5.618], [3.866, 6.94, 7.659], [2.487, 3.683, 11.362], [10.217, 7.812, 10.028], [3.046, 0.917, 11.262], [9.058, 6.115, 8.328], [2.939, 9.892, 10.605], [5.565, 9.463, 7.251], [1.804, 0.98, 8.375], [0.508, 5.396, 10.215], [3.583, 2.873, 5.596], [0.832, 9.074, 6.257], [1.655, 2.192, 9.425], [8.568, 6.41, 6.817], [2.227, 10.118, 9.154], [7.041, 9.083, 7.813], [3.903, 4.361, 7.893], [0.525, 2.011, 16.633], [1.005, 6.893, 7.93], [4.42, 4.039, 6.378], [9.868, 6.897, 5.928], [7.201, 4.296, 10.209], [8.045, 0.396, 11.031], [9.535, 0.22, 5.249], [8.294, 2.97, 7.878], [2.006, 8.615, 14.461], [4.4, 9.128, 10.582], [8.001, 0.454, 5.782], [0.483, 0.132, 5.984], [3.167, 1.306, 5.805], [6.786, 10.088, 5.044], [8.024, 4.979, 6.195], [6.166, 5.544, 10.685], [9.444, 3.737, 12.838], [8.887, 3.748, 14.359], [7.524, 7.674, 7.059], [7.779, 2.079, 5.603], [0.487, 0.898, 7.43], [6.836, 8.907, 9.377], [4.21, 5.765, 14.37], [7.997, 10.326, 7.311], [5.934, 3.531, 6.585], [3.774, 6.914, 6.015], [8.011, 2.994, 9.531], [1.926, 5.256, 10.996], [1.641, 9.156, 11.327], [7.532, 3.424, 6.527], [7.493, 4.604, 14.381], [3.947, 5.738, 8.766], [5.308, 9.598, 5.654], [4.627, 8.132, 5.303], [0.841, 7.464, 6.406], [4.285, 0.281, 5.237], [7.444, 1.471, 9.918], [9.471, 10.148, 10.606], [0.33, 0.409, 14.244], [1.988, 2.126, 11.005], [4.343, 5.45, 5.551], [10.442, 6.515, 9.115], [9.658, 2.509, 11.83], [9.443, 3.01, 10.3], [5.133, 5.016, 11.806], [2.331, 5.842, 12.455], [2.923, 5.92, 9.945], [0.672, 1.933, 11.894], [1.712, 0.873, 5.172], [7.178, 5.926, 15.269], [8.572, 1.37, 12.224], [4.061, 3.628, 21.837], [2.908, 7.25, 19.369], [8.295, 5.252, 20.074], [9.261, 8.874, 23.791], [2.766, 9.603, 16.13], [10.558, 3.623, 23.419], [2.647, 8.876, 22.318], [5.31, 3.624, 23.421], [6.782, 10.624, 22.029], [1.684, 1.94, 18.236], [5.676, 4.141, 19.088], [9.31, 7.123, 21.834], [4.092, 10.461, 19.66], [9.261, 1.876, 23.791], [10.558, 7.123, 23.419], [10.559, 10.622, 23.42], [7.895, 1.874, 22.316], [6.05, 9.096, 14.652], [2.566, 9.124, 20.186], [9.35, 3.449, 19.709], [8.234, 1.829, 20.152], [9.31, 10.622, 21.834], [4.012, 8.876, 23.795], [3.803, 4.759, 16.337], [5.172, 3.148, 16.072], [4.012, 5.38, 23.795], [2.646, 5.377, 22.32], [9.105, 7.2, 19.653], [10.121, 5.88, 18.209], [1.202, 5.374, 23.842], [4.012, 1.877, 23.794], [9.262, 5.375, 23.792], [1.533, 7.126, 22.03], [8.474, 3.571, 17.954], [9.312, 3.624, 21.833], [6.455, 8.873, 23.839], [3.093, 3.449, 17.82], [6.783, 3.623, 22.03], [4.903, 8.601, 13.193], [5.309, 10.623, 23.42], [7.18, 4.975, 18.147], [10.062, 4.426, 15.216], [6.454, 1.873, 23.842], [0.596, 7.723, 19.7], [1.532, 3.624, 22.032], [1.533, 10.626, 22.031], [7.896, 5.374, 22.316], [0.496, 0.446, 19.125], [2.645, 1.875, 22.32], [5.538, 7.65, 17.57], [8.902, 9.643, 15.156], [7.895, 8.874, 22.316], [7.882, 10.622, 19.162], [2.79, 5.38, 20.187], [8.058, 8.889, 20.223], [4.061, 10.625, 21.836], [5.309, 7.123, 23.42], [6.782, 7.123, 22.029], [4.061, 7.126, 21.835], [3.995, 6.19, 17.907], [2.18, 8.171, 17.667], [1.204, 8.874, 23.843], [2.983, 10.726, 17.936], [3.162, 1.87, 20.033], [3.882, 3.794, 19.673], [4.429, 8.484, 15.878], [5.935, 5.705, 16.382], [1.204, 1.873, 23.843], [10.302, 7.456, 15.545], [6.454, 5.372, 23.841], [0.715, 3.212, 19.34], [5.956, 0.339, 19.14], [6.916, 9.854, 11.622], [3.415, 7.482, 13.648], [0.683, 9.849, 16.527], [9.667, 0.959, 15.878], [0.713, 9.23, 18.478], [8.342, 6.036, 16.405], [4.8, 2.763, 13.045], [6.751, 8.919, 16.686], [7.132, 7.326, 14.511], [4.628, 8.456, 19.107], [9.399, 8.699, 18.128], [8.522, 8.171, 16.422], [3.787, 4.43, 13.112], [10.068, 8.519, 12.614], [4.706, 1.933, 14.761], [6.476, 7.126, 11.158], [1.893, 5.542, 16.273], [8.664, 2.257, 14.932], [10.615, 9.08, 14.34], [3.302, 0.778, 15.225], [7.172, 6.962, 18.568], [10.566, 5.797, 16.405], [8.608, 0.69, 17.395], [3.061, 3.545, 14.642], [6.024, 0.621, 14.643]]}, "run_times": ["melt and quench of 2 cells with the learned potential PET-MAD, 64 runs (169 atoms): 2,224 to 4,476 s each on 4 vCPUs (AMD EPYC, Intel Xeon).", "r²SCAN relaxation, 128 runs (169 atoms): 119 to 1,225 s each on 16 vCPUs (AMD EPYC, Intel Xeon).", "HSE06 single point, 4 runs (169 atoms): 440 to 830 s each on 16 vCPUs (AMD EPYC, Intel Xeon)."]}